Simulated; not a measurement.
{"formula": "Na2CuHgF6", "space_group": "P2_1/c", "property": "electric field gradients and quadrupole couplings", "method": {"name": "r²SCAN+U (U = 3 eV on Cu)", "program": "dft", "known_error": "These runs use the DFT code's usual PAW data, as the ground state did."}, "notes": ["The gradients are for atoms at rest. Vzz is the tensor's principal value of largest size. A coupling is the size of eQVzz/h, for the isotope's tabulated quadrupole moment Q (Stone, IAEA, INDC(NDS)-0833, 2021). A site's number counts its element's sites in the structure's order.", "Spin–orbit coupling is left out, which can move the gradients at and beside Hg. In our tests it moved some heavy elements' by next to nothing, and Bi's in Bi₂Se₃ by over half.", "We haven't compared a gradient at Hg with measurement, so the known error doesn't cover it.", "The gradients are those of the magnetic state, whose order, uneven filling of the orbitals or slight distortion can give a site a gradient or an asymmetry that the structure's symmetry forbids. Where it makes a site's atoms differ, the largest is given. An NQR line leaves out the hyperfine field of that order, which would split it.", "The remaining notes are on the crystal's structure and ground state.", "In our tests on five chlorides and bromides, the gap in r²SCAN with a U was up to 1.5 eV too narrow. We have tested no fluoride, whose gap may be several eV too narrow.", "r²SCAN+U can choose the wrong magnetic order, or give one to a crystal that really has none."], "caution": "The crystal's structure or ground state is in some doubt; see the notes after the results.", "structure": {"cell": {"a": 5.661, "b": 5.724, "c": 9.574, "beta": 120.61}, "sites": [["Na", "4e", 0.202, 0.066, 0.7271], ["Cu", "2a", 0, 0, 0], ["Hg", "2d", 0.5, 0, 0.5], ["F", "4e", 0.0942, 0.2122, 0.4406], ["F", "4e", 0.1828, 0.6705, 0.4111], ["F", "4e", 0.4055, 0.0741, 0.2585]], "relaxed_in": "r²SCAN+U (U = 3 eV on Cu)", "starting_structure": "a calculated one from the Alexandria database"}, "values": {"sites": {"Na": {"Vzz_1e21_V_per_m2": -0.89, "asymmetry": 0.66, "isotope": "23Na", "quadrupole_coupling_size_MHz": 2.23, "highest_NQR_line_MHz": 1.19}, "Cu": {"Vzz_1e21_V_per_m2": -20.0, "asymmetry": 0.02, "isotope": "63Cu", "quadrupole_coupling_size_MHz": 106, "highest_NQR_line_MHz": 53.2}, "Hg": {"Vzz_1e21_V_per_m2": -26.6, "asymmetry": 0.4, "Vzz_axis": "towards a neighbouring F", "isotope": "201Hg", "quadrupole_coupling_size_MHz": 249, "highest_NQR_line_MHz": 128}, "F1": {"Vzz_1e21_V_per_m2": 9.28, "asymmetry": 0.22}, "F2": {"Vzz_1e21_V_per_m2": 8.98, "asymmetry": 0.16}, "F3": {"Vzz_1e21_V_per_m2": 11.5, "asymmetry": 0.11}}}, "ground_state": {"method": "r²SCAN+U", "program": "dft", "energy_above_hull_meV_per_atom": 29, "magnetic_order": "antiferromagnetic", "kind_of_order_is_decided_in_this_method": false}, "notes_on_the_results": {"notes": ["The remaining notes are on the crystal's structure and ground state.", "The magnetic order is undecided, since the lowest states are too close to rank with confidence.", "The electrons with a U may settle in several states, and this is the lowest that a search found in this cell."]}, "run_times": {"this_property": ["r²SCAN+U single point with electric field gradients (40 atoms, 80 k-points, spin-polarised): 2.0 min on 16 vCPUs (Intel Xeon)."]}}